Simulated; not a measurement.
{"formula": "RbCoRhSe3", "space_group": "P2_1/m", "property": "Bader charges", "method": {"name": "r²SCAN, with Bader's analysis of the density", "program": "our DFT code", "known_error": "In our tests on over 100 crystals, our DFT code's and VASP's mean charges of an element differed by 0.01 e in the median, and by about 0.3 e at most, in perchlorates, where our DFT code's match a calculation with all the electrons."}, "notes": ["Sites are numbered by element in the order of the structure's list, and are given only where an element's atoms differ by 0.05 e or more.", "A Bader charge is not an oxidation state: in a salt it's usually smaller, and in an alloy it also counts how the atoms share the space.", "Our own script averages the atoms' charges, and gives any maximum of the density on a bond between two like atoms of a non-metal or metalloid to those atoms.", "The remaining notes are on the crystal's structure and ground state.", "r²SCAN's large moments can open a gap in a chalcogenide or pnictide of Fe, Co or Ni that is really a metal, as FeSe is, though a real gap may also be over twice as wide.", "r²SCAN can choose the wrong magnetic order, or give one to a crystal that really has none."], "caution": "The crystal's structure or ground state is in some doubt; see the notes after the results.", "structure": {"cell": {"a": 8.679, "b": 3.802, "c": 9.746, "beta": 115.28}, "sites": [["Rb", "2e", 0.2341, 0.25, 0.255], ["Co", "2e", 0.0826, 0.25, 0.5983], ["Rh", "2e", 0.6729, 0.25, 0.1526], ["Se", "2e", 0.1327, 0.25, 0.8561], ["Se", "2e", 0.525, 0.25, 0.8723], ["Se", "2e", 0.7718, 0.25, 0.4436]], "relaxed_in": "r²SCAN", "starting_structure": "a calculated one from the Alexandria database"}, "values": {"mean_charges_e": {"Rb": 0.81, "Co": 0.65, "Rh": 0.35, "Se": -0.6}, "charges_of_unlike_sites_e": {"Se1": -0.68, "Se2": -0.37, "Se3": -0.76}, "mean_basin_volumes_Å3": {"Rb": 28.3, "Co": 12.6, "Rh": 15.6, "Se": 29.3}}, "ground_state": {"method": "r²SCAN", "program": "our DFT code", "energy_above_hull_meV_per_atom": 5, "magnetic_order": "antiferromagnetic"}, "notes_on_the_results": {"notes": ["The remaining notes are on the crystal's structure and ground state.", "In its magnetic order, a distortion strains the crystal by up to 1.2% and shifts atoms by up to 0.08 Å, which is averaged out in the structure that is given."]}, "run_times": {"this_property": ["Our DFT code, r²SCAN single point with Bader charges (24 atoms, 72 k-points, spin-polarised): 3.8 min on 16 vCPUs (Intel Xeon)."]}}